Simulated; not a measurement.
{"formula": "Tl3Pb2NpTe6", "space_group": "C2/m", "property": "Mössbauer parameters", "of": {"nucleus": "237Np"}, "method": {"name": "r²SCAN+rVV10", "program": "dft", "known_error": "In our tests its isomer shifts missed 6 measured ones by 6 mm/s on average, of a range of 92."}, "notes": ["The parameters are for atoms at rest. They are calculated with harder PAW data than usual. Velocities are for the γ ray of 59.54 keV.", "The isomer shift is against NpAl₂, from the density at the nucleus by a straight line that is fitted to the measured shifts of 6 sites. So few sites, of which only one is in a metal, make the known error itself unsure. The one of Np(VI) was missed by 16 mm/s when it was left out of the fit. We haven't compared this nucleus's calculated couplings with measured ones.", "Spin–orbit coupling is left out, which can move the gradients at and beside Tl, Pb, Np and Te. In our tests it moved some heavy elements' by next to nothing, and Bi's in Bi₂Se₃ by over half.", "The remaining notes are on the crystal's structure and ground state.", "A partly filled 5f shell has several states in r²SCAN, and a calculation can end in one that is up to 0.1 eV per atom above the lowest, with another gap and another ranking of the magnetic orders. In our tests, r²SCAN's volumes for metals with moments on uranium, plutonium or americium ran from 6% too small to 15% too large.", "The ground state's moments on neptunium are the spins alone, without the orbital moments that spin–orbit coupling brings. The real moments on neptunium, and their order, may be quite different, and in many such metals they vanish.", "DFT can miss strong correlation in the 5f bands of neptunium, so the real states at the Fermi level may be quite different.", "r²SCAN+rVV10 can give a metal moments that are too large, or that the real one lacks, and can choose the wrong order."], "caution": "Some of these results are doubtful; see the notes after them.", "structure": {"cell": {"a": 7.896, "b": 13.628, "c": 8.16, "beta": 108.79}, "sites": [["Tl", "2a", 0, 0, 0], ["Tl", "4g", 0, 0.3277, 0], ["Pb", "4h", 0, 0.1642, 0.5], ["Np", "2d", 0, 0.5, 0.5], ["Te", "4i", 0.2649, 0, 0.7359], ["Te", "8j", 0.2335, 0.3418, 0.7276]], "relaxed_in": "r²SCAN+rVV10", "starting_structure": "a calculated one from the Alexandria database"}, "values": {"sites": {"Np": {"isomer_shift_mm_per_s": 2, "quadrupole_coupling_mm_per_s": null}}}, "ground_state": {"method": "r²SCAN+rVV10", "program": "dft", "energy_above_hull_meV_per_atom": 55, "magnetic_order": "ferromagnetic", "kind_of_order_is_decided_in_this_method": false}, "notes_on_the_results": {"notes": ["At Np the quadrupole coupling comes out as 19.20 mm/s in size. That isn't given as a value, since a coarser mesh of k-points changes it by 12.87 mm/s.", "No quadrupole coupling is given as a value, since the f shell may be partly filled, and this calculation can't be relied on for which of its orbitals are filled.", "No hyperfine field is given, since at Np it usually comes mostly from the 5f electrons' orbital moment, which needs spin–orbit coupling.", "The remaining notes are on the crystal's structure and ground state.", "The magnetic order is undecided, since the states that were compared may fill their orbitals differently."]}, "run_times": {"this_property": ["r²SCAN+rVV10 single point with electric field gradients (12 atoms, 8×8×8 k-mesh, spin-polarised, 800 eV cutoff): 11 min on 32 vCPUs (Intel Xeon).", "r²SCAN+rVV10 single point with electric field gradients (12 atoms, 240 k-points, spin-polarised, 800 eV cutoff): 13 min on 16 vCPUs (Intel Xeon).", "Together these used 9.6 vCPU-hours."]}}